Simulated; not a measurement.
{"formula": "ScNi2Au", "space_group": "P4/mmm", "property": "Mössbauer parameters", "of": {"nucleus": "197Au"}, "method": {"name": "r²SCAN", "program": "dft", "known_error": "Those of linear gold(I) were 11 to 38% too small, and those of square-planar gold(III) up to 1.9 mm/s off, most of all where the measured one is near zero."}, "notes": ["Spin–orbit coupling is left out, which can move the gradients at and beside Au. In our tests it moved some heavy elements' by next to nothing, and Bi's in Bi₂Se₃ by over half.", "The line was fitted to shifts from −1.47 to +2.45 mm/s, so one outside that range may be further off."], "structure": {"cell": {"a": 3.923, "c": 3.659}, "sites": [["Sc", "1a", 0, 0, 0], ["Ni", "2e", 0, 0.5, 0.5], ["Au", "1c", 0.5, 0.5, 0]], "relaxed_in": "r²SCAN", "starting_structure": "a guess, made by putting other elements into a known structure and scaling its cell"}, "values": {"sites": {"Au": {"isomer_shift_mm_per_s": null, "quadrupole_splitting_mm_per_s": -0.79, "Vzz_1e21_V_per_m2": -7.47, "asymmetry": 0, "Vzz_axis": "along c"}}}, "ground_state": {"method": "r²SCAN", "program": "dft", "energy_above_hull_meV_per_atom": 63, "magnetic_order": "none"}, "notes_on_the_results": {"notes": ["The parameters are for atoms at rest. Velocities are for the γ ray of 77.3 keV. The splitting has the sign of eQVzz, for the ground level's tabulated quadrupole moment Q of +547 mb (Stone, IAEA, INDC(NDS)-0833, 2021).", "At Au the isomer shift comes out as +4.52 mm/s.", "By Löwdin's projections in the DFT code, Au's d orbitals hold 9.57 electrons, and dxy + dx²−y² − (dxz + dyz)/2 − dz² is −0.03, with z along the axis of Vzz. These counts move charge from anions to cations, so they compare only between sites with like neighbours, and to about 0.03 electron. A positive imbalance makes Vzz more positive, but uneven p orbitals, which aren't counted, often outweigh it.", "The isomer shift is against a source in Pt, from the density at the nucleus by a straight line that is fitted to the measured shifts of 12 sites. It misses those by nearly a fifth of their range, so the shift isn't given as a value."]}, "run_times": {"this_property": ["r²SCAN single point with electric field gradients (4 atoms, 17,640 k-points): 2.0 min on 4 vCPUs (Intel Xeon).", "r²SCAN single point with electric field gradients on a coarser k-mesh as a check (4 atoms, 6,750 k-points): 85 s on 4 vCPUs (Intel Xeon).", "r²SCAN single point (4 atoms, 3,718 k-points): 21 s on 4 vCPUs (AMD EPYC).", "Together these used 15 vCPU-minutes."]}}